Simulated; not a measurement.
{"formula": "Pu3F8", "space_group": "Pm-3m", "property": "relaxed structure and formation energy", "method": {"name": "r²SCAN+U (U = 1 eV on Pu)", "program": "dft", "known_error": "On 18 oxides and halides of Np and Pu in our tests, each left out of the fit of its elements' energies, it missed measured formation enthalpies by 0.04 eV per atom on average, but, partly against estimated enthalpies, it put some halides 0.05 to 0.27 too low."}, "notes": ["A learned potential took the relaxation's first steps, and DFT finished it. No distortion of lower symmetry was looked for, except any that an order of spins or orbitals brings, so the crystal may be unstable against one.", "The values with spin–orbit coupling rest on a further run, with no atom moved and the spins started along c. All the others leave it out.", "The hull is built from a list of measured and predicted phases of these elements, in the same method. Most of those were relaxed by a learned potential and then loosely by DFT, which in a few left the potential's cell as it was.", "The energies of the metals with a U, and of O₂, F₂ and Cl₂, each have a shift that is fitted to measured formation enthalpies.", "The density takes Pu's mass number as 244.", "The formation energy is relative to Pu's fitted energy and F₂'s fitted energy.", "Our list of phases has no other structure of this formula, so none was compared.", "The moments on plutonium are the spins alone, without the orbital moment, which opposes the spin and is usually as large or larger. The real moments on plutonium, and their order, may be quite different, and in many such metals they vanish. With five 5f electrons plutonium's real moment is about 1 μB at most, and with six it is zero, so a larger spin here doesn't mean a larger real moment.", "Plutonium has no stable isotope, so this crystal is radioactive.", "The formation energy isn't corrected for spin–orbit coupling.", "r²SCAN+U can choose the wrong magnetic order, or give one to a crystal that really has none."], "caution": "Some of these results are doubtful; see the notes after them.", "values": {"formation_energy_eV_per_atom": -4.012, "energy_above_hull_meV_per_atom": 89, "band_gap_eV": 0.0, "states_at_fermi_level_per_eV_per_atom": 0.75, "unenhanced_sommerfeld_coefficient_mJ_per_K2_per_mol_of_atoms": 1.78, "density_g_per_cm3": 7.77, "volume_Å3_per_atom": 17.19, "magnetic_order": "ferromagnetic", "kind_of_order_is_decided_in_this_method": true, "net_moment_μB_per_formula_unit": 16.0, "band_gap_with_spin_orbit_eV": 0.0, "states_at_fermi_level_with_spin_orbit_per_eV_per_atom": 0.75, "dimensions_of_bonding": 3, "is_polar": false, "nearest_neighbours_Å": {"Pu–F": 2.44}, "neighbours": {"Pu": "8 F at 2.44 Å [PuF₈ cube]", "F": "3 Pu at 2.44 Å"}, "lowest_mixture_of_other_formulas": [{"formula": "PuF3", "space_group": "P6_3cm", "share_of_atoms": 0.97, "formation_energy_eV_per_atom": -4.229, "structure_is_by_analogy": true}, {"formula": "Pu", "share_of_atoms": 0.03}], "energy_above_that_mixture_meV_per_atom": 89}, "structure": {"cell": {"a": 5.739}, "sites": [["Pu", "3c", 0, 0.5, 0.5], ["F", "8g", 0.2638, 0.2638, 0.2638]], "relaxed_in": "r²SCAN+U (U = 1 eV on Pu)", "before_relaxation": {"source": "a calculated one from the Alexandria database", "space_group": "Pm-3m", "cell": {"a": 5.75}, "sites": [["Pu", "3c", 0, 0.5, 0.5], ["F", "8g", 0.2629, 0.2629, 0.2629]]}}, "notes_on_the_results": {"notes": ["The states at the Fermi level are averaged over about 0.1 eV. Its bands overlap so little that this average may be what gives it most of them, so they and the Sommerfeld coefficient are only rough.", "Through its 8 F, Pu shares edges with 8 Pu.", "The relaxed crystal is itself among the listed phases, one from Alexandria.", "The lowest calculated mixture of competing phases rests on the fitted energy of Pu, with which that metal's compounds can be off by 1 eV for each of its atoms. Alloys and other metal-rich compounds of Pu are left out in r²SCAN+U, and one of them might lower the mixture.", "An order of the f orbitals strains the crystal by up to 1.3% and shifts atoms by up to 0.05 Å, which is averaged out in the structure that is given. Before that averaging, Pu has 8 F (2 at 2.41, 2 at 2.44 and 4 at 2.46 Å).", "Occupations of the f shells' natural orbitals, out of 1 for each spin, with U = 1 eV on Pu: Pu, majority 1.00 × 3, 0.99 × 2, 0.35, 0.05 and minority 0.04, 0.02, 0.01 × 5. These 5f orbitals are found without spin–orbit coupling, which would mix them, so the real states are combinations of them.", "The electrons with a U may settle in several states, and this is the lowest that a search found in this cell. The orbitals with a U have less symmetry than the starting structure, and the atoms were free to follow. An order of f orbitals can distort a crystal far more here than it really does.", "Any gap is under 0.05 eV, as the valence and conduction bands touch or nearly do.", "The crystal comes out as a metal with its U, which suits insulators: a U favours moments, and an order of charges or orbitals that would open a gap can be missed."]}, "run_times": {"relaxation_and_ground_state": ["The learned potential PET-OMat, first guess at the structure, which DFT may not use (11 atoms): 6 s on 4 vCPUs (AMD EPYC).", "r²SCAN+U single point, 15 runs (spin-polarised): from 25 s to 4.9 min (both of those: 11 atoms, 54 k-points) on 4 vCPUs (Intel Xeon), summing to 20 min.", "r²SCAN+U single point, 4 runs (spin-polarised): from 41 s (22 atoms, 4×4×4 k-mesh, light settings) to 3.7 min (44 atoms, 108 k-points) on 16 vCPUs (Intel Xeon), summing to 6.5 min.", "r²SCAN+U search for the lowest filling of the orbitals, 3 runs (11 atoms, 3×3×3 k-mesh, spin-polarised, light settings): 32 s to 3.3 min each on 4 vCPUs (Intel Xeon), summing to 5.5 min.", "r²SCAN+U relaxation, 6 runs (spin-polarised): from 42 s (11 atoms, 432 k-points, 2 steps) to 15 min (22 atoms, 216 k-points, 4 steps) on 16 vCPUs, summing to 25 min.", "r²SCAN+U single point with band energies, 2 runs (11 atoms, 432 k-points, spin-polarised): 69 s (bands at 3 k-points) and 90 s (bands at 125 k-points) on 16 vCPUs (Intel Xeon).", "r²SCAN+U single point with density of states (11 atoms, 108 k-points, 864-point k-mesh for the density of states, spin-polarised): 31 s on 16 vCPUs (Intel Xeon).", "r²SCAN+U+SOC single point with density of states (11 atoms, 108 k-points, 864-point k-mesh for the density of states): 3.4 min on 16 vCPUs (AMD EPYC).", "Together these used 12 vCPU-hours."]}}